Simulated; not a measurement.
{"material": "A monolayer of SnTe, of SnS's type, at +1% biaxial strain", "series": ["A monolayer of SnTe: the biaxial strain changes"], "method": "Plane-wave PAW DFT in VASP, with static nuclei and a dipole correction, for a free-standing layer. It's relaxed in r²SCAN+rVV10 at 500 eV and 10×10 k-points, and everything is relaxed again in each of r²SCAN, PBEsol and LDA. In PBEsol, in which some of its forms have small gaps, the energies of its path and forms are instead from single points on those structures, with 20×20 k-points. The strain is from each method's own relaxed lattice (positive is tensile), and is held. No larger cell was tried, so an antipolar or other form could lie lower. HSE06 gives single points on the r²SCAN+rVV10 structures, at 350 eV and 8×8 k-points. Levels are generalised Kohn–Sham ones, on the mesh and the lines of symmetry, or for HSE06 on its mesh and at the main method's edges and valleys. Spin–orbit coupling is left out unless it's named, and starts with spin were tried in r²SCAN+rVV10. The layer's type of structure is assumed, and it may never have been made in that form. The polar form is tested by shaking it and relaxing it again without symmetry, in one cell. A reversal is the same in every cell, on the polar form's lattice. Its path is a climbing-image elastic band without symmetry, by way of the lowest of several forms that lie midway between the polarities. Any other of those that lies under that band's top gets a band too, and the lowest top, to within 1%, is the barrier. It's tested for a lower way beside it, by its curvatures or, if it's a midway form, by a shake. HSE06's barrier is only the highest of its energies at the summits and wells of r²SCAN+rVV10's path, and not its own saddle's. Real layers switch by nuclei and moving walls, so the barrier gives no coercive field or Curie temperature. The FFT grids are set by hand, so that compared runs share them, and VASP warns wherever one is under its accurate size.", "definitions": "The layer has two puckered planes, in a rectangular cell of 4 atoms. Its polar shift is the metals' along x (armchair), against the chalcogens that they face across the layer. The polarisation is the dipole per area, from Berry phases on the straight way from no shift, and the effective charge is a metal's share of that dipole over the shift. The barrier is the top of the path over the polar form, with that form's lattice held.", "known_errors": ["Against measurements, r²SCAN+rVV10's mean absolute error, as a share of their mean, is 0.4% for lattice constants (16 values; 8% in changes between like cases, with 15 of 16 the right way; mark met); 21% for polar displacements in the types of NbOI₂ and CuInP₂S₆ (8 values, mostly too low; 33% in changes between like cases, with 5 of 5 the right way; mark missed); 5% for the metals' pairing in NbOI₂'s type (3 values, mostly too high; 16% in changes between like cases, with 3 of 3 the right way; mark met); and it's right on whether one cell is polar, antipolar or centred for 17 of 17 compounds (mark met). The marks are our own, and were set beforehand. Nearly all those measurements are of bulk crystals, and some at room temperature. They don't include the lattices of SnS, SnSe, GeS or GeSe, on which the methods differ far more.", "Polarisations and barriers weren't checked against measurements. In an early sample of these monolayers, r²SCAN+rVV10's barriers differ from the RPA's by 4.6% (4 cases, mostly above, and 8% at worst). A barrier depends steeply on the lattice. Repeats with other shakes and four times the search found no lower form, and moved the relaxed barriers by up to 0.2 meV a cell in SnS, GeSe and In₂Se₃, and 2.5 meV (0.9%) in CuInP₂S₆.", "In an early sample, Quantum ESPRESSO differs from VASP by 0.1% (2 cases, mostly below, and 0.8% at worst) in the polarisation, and 3.0% (2 cases, and 47% at worst) in the barrier. Each such percentage is the sum of the differences' sizes over the sum of the values'. A later case can differ by more than the sample's worst.", "Band edges and gaps weren't checked against measurements. These methods' gaps, HSE06's included, are usually under a free layer's quasiparticle gap."], "doubts": ["Some of these results are doubtful; see the notes after them."], "verdict": {"r²SCAN+rVV10": "The polar form is a local minimum.", "r²SCAN": "The polar form is a local minimum.", "methods_agree_on_whether_it_has_a_stable_polar_form": "no"}, "form_relaxed_from_a_polar_start": {"r²SCAN+rVV10": {"lattice_A": [4.651, 4.546], "thickness_A": 3.0}, "r²SCAN": {"lattice_A": [4.736, 4.55], "thickness_A": 2.96}, "r²SCAN+rVV10_bonds_A": ["Sn: 1 Te at 2.90, 2 Te at 3.07, 2 Te at 3.45"], "tension_along_x_and_y_N_per_m": {"r²SCAN+rVV10": [0.37, 0.58], "r²SCAN": [0.31, 0.53]}, "polarisation_pC_per_m": {"r²SCAN+rVV10": 249.0, "r²SCAN": 284.0}, "effective_charge_e": {"r²SCAN+rVV10": 6.1, "r²SCAN": 5.7}, "gap_eV": {"r²SCAN+rVV10": 1.014, "r²SCAN": 1.109}, "valence_and_conduction_edges_against_the_vacuum_above_eV": {"r²SCAN+rVV10": [-4.362, -3.348], "r²SCAN": [-4.434, -3.325]}, "their_places": {"r²SCAN+rVV10": ["0.80 of the way from Γ to X", "0.80 of the way from Γ to X"]}}, "other_forms'_energies_on_that_lattice_meV_per_cell": {"with the shift turned along y": {"r²SCAN+rVV10": 16.5, "r²SCAN": 40.67}, "with the cell's two metals shifted opposite ways": {"r²SCAN+rVV10": "relaxes to no shift", "r²SCAN": 57.22}, "relaxed from a start with the two planes slid opposite ways, and the metals close together between the chalcogens": {"r²SCAN+rVV10": 159.37, "r²SCAN": 134.91}}, "reversal_with_the_lattice_held": {"methods_agree_that_the_top_is_above_the_polar_form": "yes", "route": {"r²SCAN+rVV10": "By the form with the shift turned along y, which is its top to within 0.5 meV.", "r²SCAN": "By the form with the shift turned along y, which is its top to within 0.5 meV."}, "r²SCAN+rVV10_path": {"note": "The second half is the first one's image.", "distance_over_all_atoms_A": [0.0, 0.06, 0.15, 0.22, 0.31, 0.37], "energy_meV_per_cell": [0.0, 2.5, 9.7, 14.6, 16.5, 16.5], "bonds_at_the_top_A": ["Sn: 1 Te at 2.89, 2 Te at 3.10, 2 Te at 3.41"], "largest_force_left_at_the_top_eV_per_A": 0.001}}, "r²SCAN+rVV10_structure_relaxed_from_a_polar_start": {"cell_A": [[4.6511, 0.0, 0.0], [0.0, 4.5455, 0.0], [0.0, 0.0, 18.0]], "fractional_positions": {"Sn": "0.0713 0.0000 0.5769; 0.5713 0.5000 0.4231", "Te": "0.5135 0.5000 0.5833; 0.0135 0.0000 0.4167"}}, "notes_on_the_results": {"doubts": ["In LDA the polar well is so shallow that twice as many k-points along each side change its depth by over a third. So no structure, polarisation, energies or bands are given in LDA.", "In PBEsol the form with slid planes has little or no gap, so its energy depends more on the k-mesh."]}, "run_times": ["r²SCAN+rVV10 relaxation in VASP (4 atoms): 463 s on 32 vCPUs (AMD EPYC).", "r²SCAN+rVV10 relaxation in VASP, 8 runs (4 atoms): 190 to 879 s each on 16 vCPUs (AMD EPYC).", "r²SCAN+rVV10 single point and bands in VASP (4 atoms): 175 s on 32 vCPUs (AMD EPYC).", "r²SCAN+rVV10 elastic band in VASP (4 atoms): 1,103 s on 32 vCPUs (AMD EPYC).", "r²SCAN+rVV10 Berry phases in VASP (4 atoms): 451 s on 32 vCPUs (AMD EPYC).", "r²SCAN relaxation in VASP, 8 runs (4 atoms): 235 to 793 s each on 16 vCPUs (AMD EPYC).", "r²SCAN single point and bands in VASP (4 atoms): 107 s on 32 vCPUs (AMD EPYC).", "r²SCAN elastic band in VASP (4 atoms): 547 s on 32 vCPUs (AMD EPYC).", "r²SCAN Berry phases in VASP (4 atoms): 342 s on 32 vCPUs (AMD EPYC).", "PBEsol relaxation in VASP, 5 runs (4 atoms): 64 to 445 s each on 8 vCPUs (AMD EPYC, Intel Xeon).", "PBEsol single point and bands in VASP (4 atoms): 71 s on 16 vCPUs (AMD EPYC).", "PBEsol single point and bands with spin–orbit coupling in VASP (4 atoms): 267 s on 32 vCPUs (AMD EPYC).", "PBEsol relaxation in VASP (4 atoms): 213 s on 16 vCPUs (AMD EPYC).", "PBEsol single points in VASP, 4 runs (4 atoms): 123 to 213 s each on 16 vCPUs (AMD EPYC).", "PBEsol single points in VASP (4 atoms): 105 s on 32 vCPUs (AMD EPYC).", "LDA relaxation in VASP, 6 runs (4 atoms): 53 to 412 s each on 8 vCPUs (AMD EPYC, Intel Xeon).", "LDA single point and bands in VASP (4 atoms): 122 s on 16 vCPUs (AMD EPYC).", "LDA relaxation in VASP, 2 runs (4 atoms): 205 to 275 s each on 16 vCPUs (AMD EPYC, Intel Xeon).", "LDA elastic band in VASP (4 atoms): 681 s on 32 vCPUs (AMD EPYC).", "LDA Berry phases in VASP (4 atoms): 284 s on 16 vCPUs (AMD EPYC).", "LDA single points in VASP, 5 runs (4 atoms): 120 to 465 s each on 16 vCPUs (AMD EPYC, Intel Xeon).", "LDA single points in VASP, 5 runs (4 atoms): 62 to 124 s each on 32 vCPUs (AMD EPYC, Intel Xeon).", "HSE06 single point in VASP, 3 runs (4 atoms): 793 to 1,123 s each on 32 vCPUs (AMD EPYC, Intel Xeon).", "r²SCAN+rVV10 single points with spin in VASP, 2 runs (4 atoms): 421 to 613 s each on 16 vCPUs (AMD EPYC).", "HSE06 Berry phases in VASP (4 atoms): 1,149 s on 16 vCPUs (AMD EPYC)."]}